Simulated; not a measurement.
{"subject": "Diffusion of one Mo adatom on Cu(110) under 3% of biaxial tension", "series": ["Adatoms on Cu(110) under 3% of biaxial tension, in which the adatom changes", "Mo adatoms on Cu(110), under strain, in which the biaxial strain changes"], "substrate": "The cell has Cu₈₄ and one adatom, in 10.37 × 11.00 Å at 90°, and is 23.1 Å high. It was cut from the fcc crystal (a = 3.561 Å in r²SCAN+rVV10), with close-packed rows along x, and its lowest 36 atoms are held. The clean slab was relaxed in each semilocal method, also from one random shake, which found nothing lower by over 0.02 eV. No other reconstruction was tried, whatever the real face does.", "method": {"r²SCAN+rVV10": "Plane-wave PAW in the DFT code, with a cutoff of 450 eV (the middle of a smooth one), 3 × 3 k-points centred on Γ, Gaussian smearing of 0.15 eV extrapolated to zero, and a dipole correction. Spin is collinear, with a free moment. Each site and saddle is converged to 0.03 eV/Å on DFT's own forces, and each saddle's DFT curvature along its path is negative or nearly zero, unless a doubt says otherwise. Forces had an SCF tolerance of 1e-6 eV an atom, which is looser than the default. Each energy had the default, and the program's search for lower electronic states.", "PBEsol": "Converged in the same way at its own lattice constant (+0.1%), with a cutoff of 420 eV. Its points began at r²SCAN+rVV10's, and it had no search of its own for other sites or paths.", "RPBE": "Converged in the same way at its own lattice constant (+3.2%), with a cutoff of 420 eV. Its points began at r²SCAN+rVV10's, and it had no search of its own for other sites or paths.", "search": "The learned potential PET-MAD-S v1.6.0 and then PET-OMat-S v1.0.0, corrected to this case's 20 r²SCAN+rVV10 points, proposed the structures. From 7 unlike places it found 1 site and traced 2 paths between sites, and 3 exchanges with one surface atom, of which DFT followed the lowest if it came within about 0.6 eV of the hops. Every energy here is DFT's, but which sites a saddle joins, and the stability of each point in other directions, rest on that corrected potential.", "left_out": "The energies have no zero-point or thermal part, and no spin–orbit coupling. The cell is neutral, and the surface has no defects but those named."}, "known_errors": ["No measurement on a strained, capped, alloyed or partly covered metal was compared. Against 87 measured barriers on flat faces, mostly of metals, r²SCAN+rVV10's median error is 26% (0.08 eV), more often too high than too low, which misses our mark of 20%. Between cases that share an adatom or a substrate and differ by over 0.1 eV, it has the right order in 169 of 186 pairs, with a mean error of 47% of the mean difference. The measurements have errors too, and those of different laboratories sometimes differ severalfold. On the 67 that all three have, the median errors are 25% in r²SCAN+rVV10, 26% in PBEsol and 19% in RPBE.", "Against 26 measured adsorption energies of metal atoms, nearly all on metals, r²SCAN+rVV10's median error is 26% (0.53 eV; always guessing the measured median gives 15%), and it binds too strongly in 21. That misses our mark of 10%.", "A harder search from other starts, begun on another potential, was made for 24 random cases of this sort. It changed none of 31 barriers by over 0.03 eV, and 2 more had a value in only one of the searches. Rearranged structures are only met by chance, and it met one over 0.1 eV below the usual search's lowest in 1 of those cases. In one its lowest site was 1.6 eV (20%) higher.", "In 15 random cases on flat metals, two more layers with a finer k-mesh and more vacuum changed barriers by a mean of 0.01 eV (2% of their mean size) and at most 0.03 eV, and adsorption energies by a mean of 0.04 eV (1% or less of their mean size) and at most 0.14 eV. In 1 case the larger cell gave no barrier. In one more the two cells' lowest sites were unlike structures, 2.8 eV apart.", "In 11 random cases on flat metals, a wider cell changed barriers by a mean of 0.01 eV (3% of their mean size) and at most 0.07 eV, and adsorption energies by a mean of 0.04 eV (1% of their mean size) and at most 0.11 eV. In one more the two cells' lowest sites were unlike structures, 1.1 eV apart."], "meanings": "An adsorption energy is from the clean slab and the free atom, and is negative where the atom binds. A barrier for hopping is the highest saddle on the lowest route that was found from the adatom's lowest site to a copy of it, less that site's energy. A structure counts as rearranged, and not as a site, if an atom of the slab has left its place, or if the adatom lies over 2 Å below where it would touch the slab from above (by covalent radii). In an exchange the adatom takes a surface atom's place, and that atom becomes the adatom. Its barrier also counts from the lowest site.", "doubts": ["Some of these results are doubtful; see the notes after them."], "energies_eV": {"barrier for hopping, in the easiest direction": {"r²SCAN+rVV10": 0.144, "PBEsol": 0.177, "RPBE": 0.146}, "barrier for hopping, in any other direction": {"r²SCAN+rVV10": 1.265, "PBEsol": 1.558, "RPBE": 1.209}, "barrier for exchange with a surface atom": {"r²SCAN+rVV10": 0.245, "PBEsol": 0.181, "RPBE": 0.17}, "adsorption energy": {"r²SCAN+rVV10": -3.121, "PBEsol": -3.739, "RPBE": -2.648}, "adsorption energy in the rearranged structure": {"r²SCAN+rVV10": -3.583}}, "agreement_between_methods": ["The barrier for hopping spans 0.033 eV among these 3 methods, or 21% of their mean size.", "The adsorption energy spans 1.091 eV among these 3 methods, or 34% of their mean size.", "Of the easiest hop and exchange, the easiest hop is lower in r²SCAN+rVV10 and RPBE, while the two lie within 0.02 eV in PBEsol.", "They agree on the sign of each energy that more than one of them gives."], "rates_per_second": {"about": "At 25, 100, 250 and 400 °C, for crossing one copy of that saddle from the site that its barrier counts from, by transition-state theory with no tunnelling or recrossing. Every method takes r²SCAN+rVV10's prefactors, which treat the adatom alone, on a held slab, as a quantum harmonic oscillator. The prefactors haven't been checked against measurements, and an error of 0.1 eV in a barrier changes a rate 49-fold at 25 °C and 5.6-fold at 400 °C.", "hopping, in the easiest direction": {"prefactor": "1.5e12, 1.5e12, 1.5e12, 1.5e12 (from vibrations of 1.8, 3.4 and 4.0 THz at the site, and 3.9 and 4.2 THz across the saddle)", "note": "The barrier is under 3 kT from 400 °C in r²SCAN+rVV10 and RPBE. The motion is then no longer by separate hops, and the rate is only a scale.", "r²SCAN+rVV10": "5.5e9, 1.7e10, 6.1e10, 1.2e11", "PBEsol": "1.5e9, 6.0e9, 2.9e10, 7.0e10", "RPBE": "5.0e9, 1.6e10, 5.8e10, 1.2e11", "fastest_over_slowest": "3.6, 2.8, 2.1, 1.8"}, "hopping, in any other direction": {"prefactor": "2.7e12, 2.7e12, 2.7e12, 2.7e12 (from vibrations of 1.8, 3.4 and 4.0 THz at the site, and 2.5 and 3.7 THz across the saddle)", "r²SCAN+rVV10": "1.1e-9, 2.2e-5, 1.7e0, 9.0e2", "PBEsol": "1.2e-14, 2.4e-9, 2.6e-3, 5.8e0", "RPBE": "9.9e-9, 1.3e-4, 6.0e0, 2.4e3", "fastest_over_slowest": "7.9e5, 5.2e4, 2.3e3, 4.1e2"}, "exchange with a surface atom": {"prefactor": "1.5e12, 1.5e12, 1.5e12, 1.5e12 (assumed to be that for hopping in the easiest direction, so these rates may be tenfold off or more)", "note": "The barrier is under 3 kT from 400 °C in RPBE. The motion is then no longer by separate hops, and the rate is only a scale.", "r²SCAN+rVV10": "1.1e8, 7.3e8, 6.5e9, 2.2e10", "PBEsol": "1.3e9, 5.3e9, 2.7e10, 6.5e10", "RPBE": "2.0e9, 7.5e9, 3.4e10, 7.9e10", "fastest_over_slowest": "19, 10, 5.3, 3.6"}}, "routes_in_r²SCAN+rVV10": {"barrier for hopping, in the easiest direction": "The route runs along the close-packed rows. On the corrected potential the route has 1 move, of 2.6 Å, and advances by (2.6, 0.0) Å.", "barrier for hopping, in any other direction": "The route runs across the close-packed rows. On the corrected potential the route has 1 move, of 3.7 Å, and advances by (0.0, -3.7) Å.", "barrier for exchange with a surface atom": "On the corrected potential the Cu atom that is pushed out ends 4.8 Å from where the adatom was, across the close-packed rows."}, "sites_and_saddles_in_r²SCAN+rVV10": {"lowest site": {"place": "a hollow of the trough", "nearest_neighbours_A": "1 Cu at 2.56, 2 Cu at 2.63, 2 Cu at 2.67", "height_over_the_clean_slab's_outermost_atom_A": 1.37, "most_displaced_atom_of_the_slab": "Cu, by 0.10 Å", "adatom's_Bader_charge_e": 0.39, "adatom's_Hirshfeld_moment_muB": 3.75, "cell's_moment_muB": 4.03, "change_in_the_work_function_eV": -0.34, "atoms_around_the_adatom_A": "Mo 0.00 0.00 0.00; Cu -0.09 0.00 -2.55; Cu 1.21 -1.90 -1.36; Cu 1.21 1.90 -1.36; Cu -1.37 -1.86 -1.35; Cu -1.37 1.86 -1.35; Cu 2.48 0.00 -2.40; Cu -2.67 0.00 -2.41"}, "saddle of the hop in the easiest direction": {"energy_over_the_lowest_site_eV": 0.144, "place": "a long bridge, in the trough", "nearest_neighbours_A": "2 Cu at 2.47, 2 Cu at 2.71", "height_over_the_clean_slab's_outermost_atom_A": 1.33, "most_displaced_atom_of_the_slab": "Cu, by 0.23 Å", "adatom's_Bader_charge_e": 0.4, "adatom's_Hirshfeld_moment_muB": 3.72, "cell's_moment_muB": 3.95, "change_in_the_work_function_eV": -0.34, "adatom's_rough_share_of_the_motion_along_the_path": 0.86, "atoms_around_the_adatom_A": "Mo 0.00 0.00 0.00; Cu 0.00 2.06 -1.37; Cu 0.00 -2.06 -1.37; Cu -1.27 0.00 -2.40; Cu 1.27 0.00 -2.39; Cu -2.52 1.82 -1.29; Cu -2.52 -1.82 -1.29; Cu 2.53 -1.82 -1.29; Cu 2.53 1.82 -1.29; Cu 0.00 1.85 -3.73; Cu 0.00 -1.85 -3.74"}, "saddle of the hop in another direction": {"energy_over_the_lowest_site_eV": 1.265, "place": "a short bridge, on a row", "nearest_neighbours_A": "2 Cu at 2.51", "height_over_the_clean_slab's_outermost_atom_A": 2.01, "most_displaced_atom_of_the_slab": "Cu, by 0.14 Å", "adatom's_Bader_charge_e": 0.34, "adatom's_Hirshfeld_moment_muB": 4.55, "cell's_moment_muB": 4.69, "change_in_the_work_function_eV": -0.53, "adatom's_rough_share_of_the_motion_along_the_path": 0.96, "atoms_around_the_adatom_A": "Mo 0.00 0.00 0.00; Cu -1.42 0.00 -2.07; Cu 1.43 0.00 -2.07; Cu 0.00 1.81 -3.05; Cu 0.00 -1.81 -3.05; Cu -1.29 3.66 -2.00; Cu -1.29 -3.66 -2.00; Cu 1.30 3.66 -2.00; Cu 1.30 -3.66 -2.00; Cu -3.91 0.00 -2.00; Cu 3.92 0.00 -2.01"}, "saddle of the exchange": {"energy_over_the_lowest_site_eV": 0.245, "nearest_neighbours_A": "1 Cu at 2.49, 1 Cu at 2.53, 1 Cu at 2.56, 1 Cu at 2.67, 1 Cu at 2.86", "height_over_the_clean_slab's_outermost_atom_A": 1.11, "most_displaced_atom_of_the_slab": "Cu, by 0.82 Å", "adatom's_Bader_charge_e": 0.4, "adatom's_Hirshfeld_moment_muB": 3.5, "cell's_moment_muB": 3.8, "change_in_the_work_function_eV": -0.21, "adatom's_rough_share_of_the_motion_along_the_path": 0.32, "atoms_around_the_adatom_A": "Mo 0.00 0.00 0.00; Cu 0.25 -2.33 -0.84; Cu 0.25 2.25 -1.13; Cu -1.09 0.33 -2.30; Cu 1.50 0.31 -2.19; Cu -2.18 -1.52 -1.07; Cu 2.66 -1.55 -1.07; Cu -2.30 2.08 -1.07; Cu 2.79 2.12 -1.08; Cu 0.22 -1.59 -3.38; Cu 0.22 2.15 -3.52"}, "end of the exchange": {"nearest_neighbours_A": "1 Cu at 2.61, 1 Cu at 2.63, 1 Cu at 2.64, 2 Cu at 2.65, 1 Cu at 2.67, 2 Cu at 2.68", "height_over_the_clean_slab's_outermost_atom_A": 0.25, "most_displaced_atom_of_the_slab": "Cu, by 2.75 Å, with its neighbours 1 Cu at 2.34, 1 Cu at 2.39, 1 Cu at 2.42, 1 Cu at 2.58, 1 Mo at 2.64 Å", "place": "in the place of the atom that it pushed out", "adatom's_Bader_charge_e": 0.51, "adatom's_Hirshfeld_moment_muB": 2.93, "cell's_moment_muB": 3.42, "change_in_the_work_function_eV": -0.08, "atoms_around_the_adatom_A": "Mo 0.00 0.00 0.00; Cu 0.01 0.03 -2.61; Cu 1.34 -1.82 -1.35; Cu -1.69 -1.84 0.86; Cu -1.30 1.88 -1.34; Cu 1.32 1.87 -1.33; Cu 2.66 0.02 -0.24; Cu -1.32 -1.82 -1.45; Cu -2.67 0.10 -0.21; Cu -0.06 -3.56 -0.19; Cu 0.00 3.67 -0.24; Cu -2.60 0.04 -2.62; Cu 2.60 0.03 -2.62"}}, "clean_surface": {"work_function_eV": {"r²SCAN+rVV10": 4.5, "PBEsol": 4.54, "RPBE": 4.24}, "top_layer's_d_band_centre_from_the_Fermi_level_eV": {"r²SCAN+rVV10": {"Cu": -2.35}}}, "free_atom": {"moment_muB": {"r²SCAN+rVV10": 6.0, "PBEsol": 6.0, "RPBE": 6.0}}, "notes_on_the_results": {"doubts": ["The search met a structure in which the atom has gone beneath the surface, or displaced or reacted with its atoms, and which is 0.46 eV lower in r²SCAN+rVV10. So any barriers are those of a metastable adatom. In r²SCAN+rVV10 that structure is the exchange's end."]}, "run_times": ["r²SCAN+rVV10 relaxation of a bulk metal in the DFT code (1 atoms): 8 s on 8 vCPUs (AMD EPYC).", "r²SCAN+rVV10 relaxation of a clean slab (84 atoms): 434 s on 16 vCPUs (AMD EPYC).", "search for sites and paths on the learned potential PET-MAD-S v1.6.0 (85 atoms): 284 s on 8 vCPUs (AMD EPYC).", "r²SCAN+rVV10 single points that steer the search in the DFT code, 5 runs (85 atoms): 140 to 382 s each on 16 vCPUs (AMD EPYC, AMD EPYC 9755, Intel Xeon 6975P-C).", "search for sites and paths on the learned potential PET-OMat-S v1.0.0, corrected to the DFT points so far, 3 runs (85 atoms): 197 to 298 s each on 8 vCPUs (AMD EPYC, Intel Xeon).", "r²SCAN+rVV10 points that settle a minimum, and its search for lower states, in the DFT code, 2 runs (85 atoms): 415 to 434 s each on 16 vCPUs (AMD EPYC).", "r²SCAN+rVV10 points that settle a saddle, and its search for lower states, in the DFT code, 3 runs (85 atoms): 584 to 1,345 s each on 16 vCPUs (AMD EPYC, Intel Xeon).", "r²SCAN+rVV10 single point of a clean slab, with the search for lower states, in the DFT code (84 atoms): 837 s on 16 vCPUs (AMD EPYC).", "r²SCAN+rVV10 states of a free atom in the DFT code (1 atoms): 25 s on 8 vCPUs (AMD EPYC).", "r²SCAN+rVV10 single points for the adatom's vibrations in the DFT code, 3 runs (85 atoms): 998 to 1,346 s each on 16 vCPUs (AMD EPYC 9755, Intel Xeon, Intel Xeon 6975P-C).", "PBEsol relaxation of a bulk metal in the DFT code (1 atoms): 7 s on 8 vCPUs (AMD EPYC).", "PBEsol relaxation of a clean slab, 2 runs (84 atoms): 41 to 439 s each on 16 vCPUs (AMD EPYC).", "PBEsol single point of a clean slab, with the search for lower states, in the DFT code (84 atoms): 490 s on 16 vCPUs (AMD EPYC).", "PBEsol states of a free atom in the DFT code (1 atoms): 10 s on 8 vCPUs (AMD EPYC).", "PBEsol points that settle a minimum, and its search for lower states, in the DFT code (85 atoms): 450 s on 16 vCPUs (Intel Xeon).", "PBEsol points that settle a saddle, and its search for lower states, in the DFT code, 3 runs (85 atoms): 582 to 1,019 s each on 16 vCPUs (AMD EPYC, Intel Xeon).", "RPBE relaxation of a bulk metal in the DFT code (1 atoms): 6 s on 8 vCPUs (AMD EPYC).", "RPBE relaxation of a clean slab, 2 runs (84 atoms): 35 to 494 s each on 16 vCPUs (AMD EPYC).", "RPBE single point of a clean slab, with the search for lower states, in the DFT code (84 atoms): 509 s on 16 vCPUs (AMD EPYC).", "RPBE states of a free atom in the DFT code (1 atoms): 9 s on 8 vCPUs (AMD EPYC).", "RPBE points that settle a minimum, and its search for lower states, in the DFT code (85 atoms): 460 s on 16 vCPUs (AMD EPYC).", "RPBE points that settle a saddle, and its search for lower states, in the DFT code, 3 runs (85 atoms): 661 to 963 s each on 16 vCPUs (AMD EPYC, AMD EPYC 9755, Intel Xeon)."]}